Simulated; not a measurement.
{"formula": "Mg2AgAl2", "space_group": "C2/m", "property": "electric field gradients and quadrupole couplings", "method": {"name": "r²SCAN", "program": "dft", "known_error": "In our tests on 74 crystals, 83 quadrupole couplings of various elements lay typically 10% from the measured ones, and within 25% four times in five, though small ones can be far off."}, "notes": ["The gradients are for atoms at rest. Vzz is the tensor's principal value of largest size. A coupling is the size of eQVzz/h, for the isotope's tabulated quadrupole moment Q (Stone, IAEA, INDC(NDS)-0833, 2021)."], "caution": "Some of these results are doubtful; see the notes after them.", "structure": {"cell": {"a": 12.871, "b": 4.728, "c": 3.089, "beta": 100.42}, "sites": [["Mg", "4i", 0.3896, 0, 0.1399], ["Ag", "2a", 0, 0, 0], ["Al", "4i", 0.1926, 0, 0.4563]], "relaxed_in": "r²SCAN", "starting_structure": "a calculated one from the Alexandria database"}, "values": {"sites": {"Mg": {"Vzz_1e21_V_per_m2": 0.94, "asymmetry": 0.61, "isotope": "25Mg", "quadrupole_coupling_size_MHz": 4.51, "highest_NQR_line_MHz": 1.27}, "Ag": {"Vzz_1e21_V_per_m2": -5.38, "asymmetry": 0.27}, "Al": {"Vzz_1e21_V_per_m2": 1.76, "asymmetry": 0.83, "Vzz_axis": "at 86° to its shortest bond (to Ag)", "isotope": "27Al", "quadrupole_coupling_size_MHz": 6.25, "highest_NQR_line_MHz": 1.7}}}, "ground_state": {"method": "r²SCAN", "program": "dft", "energy_above_hull_meV_per_atom": 86, "magnetic_order": "none"}, "notes_on_the_results": {"notes": ["By Löwdin's projections, Al's p orbital along the axis of Vzz holds 0.84 electrons, and the two across it 0.99 each on average. These counts move charge from anions to cations, so they compare only between sites with like neighbours, and to about 0.03 electron. In our tests an imbalance of under 0.2 electron followed the gradient poorly.", "At Mg and Ag, a coarser mesh of k-points may change the gradient by up to a quarter, or by 0.04 × 10²¹ V/m² where it is small.", "Where the asymmetry is near 1, Vzz's sign and axis say little.", "The remaining notes are on the crystal's structure and ground state.", "The crystal's relaxation began in space group P-1 with 10 atoms in the primitive cell, and ended within 0.03 Å of the higher symmetry of space group C2/m."]}, "run_times": {"this_property": ["r²SCAN single point with electric field gradients, 2 runs (5 atoms): 16 s (4,680 k-points) and 16 s (2,048 k-points) on 16 vCPUs (Intel Xeon).", "r²SCAN single point (5 atoms, 1,024 k-points): 47 s on 4 vCPUs (Intel Xeon).", "Together these used 12 vCPU-minutes."]}}